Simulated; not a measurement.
{"formula": "Cu2ZnGeSe4", "space_group": "I-4", "property": "an insulator's quasiparticle gap, as photoemission measures it", "method": {"name": "G₀W₀, starting from the crystal as relaxed in r²SCAN", "program": "dft", "settings": {"start": "r²SCAN"}, "as_run": ["G₀W₀ from r²SCAN, by the DFT code, on the structure that r²SCAN relaxed in the DFT code, with the screening's full dependence on frequency and without spin–orbit coupling or phonons."], "by_quantity": ["band gap, least direct gap: G₀W₀ from r²SCAN"], "in_general": "One step of many-body perturbation theory corrects a starting functional's band edges for screened exchange and correlation. Excitons, phonons and spin–orbit coupling, which usually lower absorption edges, are left out. Started from r²SCAN it averaged 0.1 eV above 24 simple solids' measured gaps, and started from HSE06 0.3, scattering by 0.2. Those tests extrapolated the basis, where this calculation takes the DFT code's correction for it, and their errors needn't hold where compact d or f levels form a band edge. The DFT code calculates the quasiparticle levels. Our own scripts extrapolate them in k-points, apply the DFT code's correction for the incomplete basis, interpolate the corrections onto the crystal's denser bands, and for heavy atoms may estimate spin–orbit coupling from its effect in r²SCAN."}, "notes": ["G₀W₀ from r²SCAN, by the DFT code, on the structure that r²SCAN relaxed in the DFT code, with the screening's full dependence on frequency and without spin–orbit coupling or phonons."], "caution": "Some of these results are doubtful; see the notes after them.", "values": {"band_gap_by_G₀W₀_from_r²SCAN_in_eV": 0.91, "least_direct_gap_by_G₀W₀_from_r²SCAN_in_eV": 0.91, "excess_of_the_least_direct_gap_over_the_band_gap_by_G₀W₀_from_r²SCAN_in_eV": 0}, "structure": {"cell": {"a": 5.599, "c": 11.109}, "sites": [["Cu", "2a", 0, 0, 0], ["Cu", "2c", 0, 0.5, 0.25], ["Zn", "2b", 0, 0, 0.5], ["Ge", "2d", 0, 0.5, 0.75], ["Se", "8g", 0.2462, 0.2452, 0.1256]], "relaxed_in": "r²SCAN", "starting_structure": "a calculated one from the Open Quantum Materials Database"}, "notes_on_the_results": {"notes": ["Band gap by G₀W₀: 0.91 eV, direct, at Γ.", "In r²SCAN, G₀W₀'s two edge states lie 0.31 eV apart. With bare exact exchange in place of r²SCAN's exchange and correlation they would lie 8.0 eV apart, so screening takes back 7.1 eV. The quasiparticles' weights Z are 0.67 at the top and 0.72 at the bottom.", "Convergence: 75 k-points, with the screening and the empty bands cut off at 100 eV, give an unconverged 0.60 eV between the final edge states. Extrapolating the mesh, from 32 and 75 points, changes that by +0.05 eV. The DFT code's own correction for the incomplete basis, taken from two further runs on that finer mesh, one without it and one with it and with the program's own choice of bands and screening cutoff, changes those states' separation by +0.26 eV. The numerical error is about ±0.25 eV, mostly from the basis. That error's share from the basis isn't measured for this crystal, but is taken as 40% of the correction, and at least 0.25 eV.", "The compact d levels of Cu and Zn converge very slowly with the basis in GW, so where they form a band edge, the gap rests on the DFT code's correction for that basis, and may be off by a few tenths of an eV. But its accuracy isn't established for Zn, where the error may be larger. Spin–orbit coupling narrows r²SCAN's gap by 0.03 eV."], "on_the_method": {"caveats": ["The compact d levels of Cu and Zn converge very slowly with the basis in GW, so where they form a band edge, the gap rests on the DFT code's correction for that basis, and may be off by a few tenths of an eV. But its accuracy isn't established for Zn, where the error may be larger.", "The numerical error is about ±0.25 eV, mostly from the basis. That error's share from the basis isn't measured for this crystal, but is taken as 40% of the correction, and at least 0.25 eV."], "uncertainty_of_the_calculation": {"band gap": "0.25 eV"}}}, "run_times": {"this_calculation": ["G₀W₀@r²SCAN quasiparticle energies with their ground state (8 atoms, 32 k-points, 459 bands, 100 eV screening cutoff): 27 s on 4 vCPUs (AMD EPYC).", "G₀W₀@r²SCAN quasiparticle energies with their ground state (8 atoms, 75 k-points, 459 bands, 100 eV screening cutoff): 20 s on 16 vCPUs (AMD EPYC).", "G₀W₀@r²SCAN quasiparticle energies without the basis correction, with their ground state (8 atoms, 75 k-points, 459 bands, 100 eV screening cutoff): 2.4 min on 16 vCPUs (Intel Xeon).", "G₀W₀@r²SCAN quasiparticle energies with the basis correction, with their ground state (8 atoms, 75 k-points, 306 bands, 100 eV screening cutoff): 1.8 min on 16 vCPUs (Intel Xeon).", "r²SCAN single point with band energies, 2 runs (8 atoms): 7 s (128 k-points, bands at 12 k-points) and 8 s (5×5×5 k-mesh, bands at 7 k-points) on 4 vCPUs (AMD EPYC).", "r²SCAN+SOC single point with band energies, 2 runs (8 atoms, 5×5×5 k-mesh): 11 s (with a search for the band edges over many further k-points) and 12 s (bands at 7 k-points) on 16 vCPUs (AMD EPYC).", "Together these used 81 vCPU-minutes."]}}